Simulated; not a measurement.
{"formula": "Rb8Br3Cl4", "space_group": "C2/m", "property": "refractive index and optical absorption", "method": {"name": "r²SCAN+rVV10 by independent particles, moved to HSE06's gap, without excitons, local fields, phonons or spin–orbit coupling", "program": "dft", "known_error": "We have no test on magnets, and in our tests on 54 other crystals with direct gaps over 1.2 eV, it missed the refractive index measured below the gap by 3% on average."}, "notes": ["In a magnet one shift for all transitions is crude, and those within an ion's own shell, which colour many such crystals, are missing.", "The onsets share the error of HSE06's gap. We have no test on such magnets, and in our tests on 44 magnetic insulators of 3d metals HSE06 missed the measured gap by 0.7 eV on average.", "The remaining notes are on the crystal's structure and ground state.", "r²SCAN+rVV10 can choose the wrong magnetic order, or give one to a crystal that really has none."], "structure": {"cell": {"a": 13.415, "b": 13.419, "c": 9.487, "beta": 134.97}, "sites": [["Rb", "4g", 0, 0.2541, 0], ["Rb", "4h", 0, 0.2531, 0.5], ["Rb", "4i", 0.2567, 0, 0.5079], ["Rb", "4i", 0.2578, 0, 0.0072], ["Br", "2a", 0, 0, 0], ["Br", "4e", 0.25, 0.25, 0], ["Cl", "2b", 0, 0.5, 0], ["Cl", "2d", 0, 0.5, 0.5], ["Cl", "4f", 0.25, 0.25, 0.5]], "relaxed_in": "r²SCAN+rVV10", "starting_structure": "a calculated one from the Alexandria database"}, "values": {"refractive_index_at_long_wavelengths": 1.83, "electronic_permittivity": 3.36, "refractive_index_at_589_nm": 1.4, "refractive_index_at_589_nm_by_polarisation": {"at 18° from a": 1.3, "along b": 1.34, "at 27° from c": 1.56}, "birefringence_at_long_wavelengths": 0.067, "birefringence_at_589_nm": 0.258, "abbe_number": null, "onset_of_direct_absorption_at_1_per_μm_eV": 0.85, "onset_above_band_gap_eV": 0.24, "onset_of_direct_absorption_at_10_per_μm_eV": 0.97, "direct_absorption_at_589_nm_per_μm": 9.0, "efficiency_of_an_ideal_solar_cell_0.5_μm_thick_by_direct_absorption_percent": 9.9}, "ground_state": {"method": "r²SCAN+rVV10", "program": "dft", "energy_above_hull_meV_per_atom": 32, "magnetic_order": "antiferromagnetic"}, "notes_on_the_results": {"notes": ["Every transition is moved up by 0.08 eV, which makes the least direct gap 0.84 eV, as in HSE06. The band gap in HSE06 is 0.61 eV, and without phonons nothing is absorbed between the two.", "The transition across r²SCAN+rVV10's least direct gap is weak: its Kane energy 2|p|²/m is 0.41 eV, as a mean over polarisations. No transition at that point up to 3.0 eV higher has a mean Kane energy of 1 eV.", "Some polarisation reaches 1 per μm at 0.84 eV, and at 0.93 eV all of them do, a spread of 0.09 eV. The first polarisation lies perpendicular to the ab plane and the last at 3° from a, 89° apart.", "Up to 8 eV, the mean ε₂, smoothed by 0.1 eV, has peaks of 2.4 at 1.0 eV, 2.7 at 1.8 eV and 0.37 at 5.5 eV.", "Light of 589 nm lies above the direct gap, so the index there is the real part of a complex one, which we haven't tested and which can change fast with the wavelength. The mean index doesn't rise from 656 nm to 486, where it is 1.35 and 1.23, so it has no Abbe number.", "The mean indices, the absorption, its onsets and the efficiency are from n and k averaged over the three principal polarisations, whose permittivities are the eigenvalues of the complex tensor. The electronic permittivity is the mean of those eigenvalues in the static limit, and so needn't be the mean index squared. At 589 nm the three polarisations have indices of 1.31, 1.34 and 1.56, and coefficients 4πk/λ of 7.2, 7.3 and 13 per μm. The onsets that are given for single polarisations are for linear ones, which needn't be these. Where the polarisations differ much, a real film or powder can be far from their mean, depending on its grains' size and orientation.", "Sunlight (AM1.5G) offers 62.0 mA/cm² above the band gap of 0.61 eV, of which a film 500 nm thick on a mirror, with no reflection at its front, absorbs 33.5 by direct transitions. With only the radiative loss of a perfect absorber with that gap, a film's efficiency would be 9.9%.", "The remaining notes are on the crystal's structure and ground state.", "Each spin is spread over several atoms or lies between them. The spin density's absolute value adds up to 0.94 μB per formula unit, and the moments within atomic spheres, without their signs, to 0.10. The state that counts as parallel spins has a net moment of 1.00 μB per formula unit."]}, "run_times": {"this_property": ["HSE06 single point with band energies (30 atoms, 4 k-points, bands at 3 k-points, spin-polarised): 36 s on 32 vCPUs (Intel Xeon).", "r²SCAN+rVV10 single point with independent-particle optics, 2 runs (30 atoms, 32 k-points, spin-polarised): 2.0 min (1 k-point for the optics, 53 empty bands) and 2.2 h (200 empty bands, k·p interpolation between the k-points) on 16 vCPUs (Intel Xeon).", "Together these used 35 vCPU-hours."]}}